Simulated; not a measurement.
{"formula": "AcPtGeO6", "space_group": "P312", "property": "plasma frequency and Fermi velocity", "method": {"name": "r²SCAN", "program": "The DFT code and BoltzTraP2 26.3.1", "known_error": "In our tests on 28 metals, its plasma frequencies missed the measured ones by 13% in the median and were mostly too high, most of all in the magnets Fe and FeSn, at 1.7 and 2.6 times the measured."}, "notes": ["BoltzTraP2 interpolated the bands from 1288 irreducible k-points. The sums over the Fermi surface are at 300 K, without spin–orbit coupling, averaged over magnetic domains. The plasma frequency is Drude's, unscreened. All electrons are taken to have one mean free path λ, which isn't calculated. Correlations that make electrons heavier are left out.", "These are the figures of the magnetic order that is given, and can change much with that order.", "The remaining notes are on the crystal's structure and ground state.", "Without a U, r²SCAN can turn an insulating oxide or halide with moments into a metal.", "The magnetic orders were compared without spin–orbit coupling, which is strong on Pt, and can change which is lowest.", "r²SCAN can give a metal moments that are too large, or that the real one lacks, and can choose the wrong order."], "caution": "Some of these results are doubtful; see the notes after them.", "values": {"plasma_frequency_eV": 0.54, "rms_fermi_velocity_1e5_m_per_s": 0.91, "resistivity_times_mean_free_path_1e-16_ohm_m2": 165, "spin_polarisation_of_current_percent": -100}, "structure": {"cell": {"a": 5.137, "c": 5.398}, "sites": [["Pt", "1a", 0, 0, 0], ["Ac", "1d", "1/3", "2/3", 0.5], ["Ge", "1e", "2/3", "1/3", 0], ["O", "6l", 0.3445, 0.0488, 0.8008]], "relaxed_in": "r²SCAN", "starting_structure": "a calculated one from the Alexandria database"}, "ground_state": {"method": "r²SCAN", "program": "dft", "energy_above_hull_meV_per_atom": 59, "magnetic_order": "ferromagnetic", "kind_of_order_is_decided_in_this_method": false}, "notes_on_the_results": {"notes": ["The resistivity times λ is 169 × 10⁻¹⁶ Ω m² in the ab plane and 158 along c, with a harmonic mean of 165.", "The mean plasma frequency is 0.02 eV for the majority spin and 0.54 eV for the minority spin, which add in squares. In these sums the two spins have 0.00 and 0.19 states per eV and atom. With one relaxation time, the current's spin polarisation is 100%, in favour of the minority spin.", "In this method it has few carriers, whose number rests on a slight overlap of the bands, so these figures are only rough.", "The remaining notes are on the crystal's structure and ground state.", "The magnetic order is undecided, since the lowest states are too close to rank with confidence.", "A distortion to a lower symmetry strains the crystal by up to 1.4% and shifts atoms by up to 0.04 Å, which is averaged out in the structure that is given."]}, "run_times": {"this_property": ["r²SCAN single point with band energies, 6 runs (9 atoms, 720 k-points, spin-polarised): from 74 s (bands at 179 k-points) to 2.9 min (bands at 644 k-points) on 16 vCPUs (Intel Xeon), summing to 12 min.", "BoltzTraP2, band interpolation and Boltzmann transport, 3 runs (9 atoms, 5 bands): from 2 s (179 irreducible k-points) to 6 s (1,288 irreducible k-points) on 4 vCPUs (AMD EPYC), summing to 11 s.", "Together these used 3.1 vCPU-hours."]}}